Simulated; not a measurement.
{"series": "H beside an impurity on one C site of 4H-SiC (at C125) in a stack of SiO₂ on the polar faces of 4H-SiC, by the impurity", "what_changes": "the impurity", "about": "These values are gathered from the members' own records, and the series may have further members that aren't given here. A pair of members is compared in the methods that have both. The methods disagree on it if two put it in opposite orders, each by more than any stated margin, and it's otherwise too close to tell if one is within that margin. Signs are counted likewise. A percentage is null where the mean size is within the margin. Agreement between methods doesn't show that they're right.", "quantities": [{"quantity": "the binding energy against the free atoms or radicals, in eV, with the Fermi level at mid-gap in 4H-SiC", "methods_and_checks": ["Plane-wave PAW DFT, with waves that fade out about a cutoff of 510 eV and end at 561, the one k-point (¼, ¼, ¼) and 0.01 eV of Gaussian smearing. The meta-GGA r²SCAN and the screened hybrid HSE06 each relaxed all the atoms, at a fixed lattice. The learned potential PET-MAD proposed the forms. Each defect is in its lowest held charge, and a group such as OH is whole unless a note says otherwise. A layer's band edges are calculated apart, in the same functional on a k-mesh, and lined up by the potential at its inner atoms. They are the bulk material's, and lack a thin layer's confinement, though a monolayer's are those of the lone sheet. A crystal's have r²SCAN's shift from spin–orbit coupling, which nothing else has, and a glass's lie in the tails of its bands. Against 10 measured activation energies of H₂'s reaction with dangling bonds and of the H's loss, with zero-point terms, HSE06 was 0.35 eV off on average (16% of their size). That missed our marks, but beat predicting no change between like cases. The others' mean misses were: HISS 0.36 eV (17%), r²SCAN 0.39 eV (18%). At the Si and Ge of a channel, its barriers counted from H₂ in the gas were on average 0.33 eV too low (21%), and its energies to free an H atom 0.48 eV too high (18%). Some of the measured barriers count from H₂ dissolved in the oxide, which could move that first error by 0.1 eV (6%) either way. Those are all in Si, SiGe, SiC or SiO₂, and no other material's, passivant's or step's energy was checked. r²SCAN's anharmonic X–H stretches were on average 2.6% from 12 measured ones, some of them on free surfaces. That failed our check, as it did no better between like cases than predicting no change. Against 10 measured levels of dangling bonds at Si and SiC under SiO₂, HSE06 was 0.58 eV off on average (28% of the gap). That failed our check, as it did no better between like cases than predicting no change. On Si its +1/0 levels were on average 0.31 eV too low (28%), and its 0/−1 levels 0.13 eV too high (12%). On SiC those of a C adatom over a second-layer C, which may not be the measured centre, were 2.01 eV too high (62%). On the hollow site, which was tried afterwards, its +1/0 level was 0.43 eV too low (13%), and its 0/−1 level 0.92 eV too high (28%). Against 46 measured levels of main-group defects in bulk crystals, placed in the middle of such stacks' channels, HSE06 gave a value for 43, and was 0.13 eV off on average (7% of the gap). That missed our marks, but beat predicting no change between like cases. Against 24 measured levels of transition metals placed likewise, HSE06 was 0.18 eV off on average (13% of the gap). That passed our check. Against 9 measured levels in insulators, which are less surely assigned, HSE06 gave a value for 7, and was 0.54 eV off on average (8% of the insulator's calculated gap), mostly too low. That missed our marks, but beat predicting no change between like cases. Against 36 measured valence offsets at insulators, HSE06 was 0.73 eV off on average (36% of their size), mostly too low. That missed our marks, but beat predicting no change between like cases. HSE06's isotropic hyperfine couplings were a median of 22% from 9 measured ones. That missed our marks, but beat predicting no change between like cases. For SiO₂ on the polar faces of 4H-SiC, the HSE06 barrier for holes from 4H-SiC into amorphous SiO₂, at its (0001) face, is 0.64 eV (23%) under the median of 4 laboratories' measurements, which span 1.1 eV. For SiO₂ on the polar faces of 4H-SiC, the HSE06 barrier for electrons from the valence edge of 4H-SiC into amorphous SiO₂, at its (0001) face, is 0.72 eV (12%) under one laboratory's measurement."], "members": [{"member": "B", "note": "At mid-gap HSE06 has the charge −1 when bare, and 0 with the passivant. In HSE06's charge −2 the passivant isn't bonded to B283, as it is in the rest. A level between the two sorts moves the passivant, which may have a barrier. With the passivant: In HSE06's charge −1 the unpaired carrier is diffuse, with 64% of its spin near the defect and at most 11% on any atom, and the level 0/−1 lies near or past a band edge. So that may be a shallow state which this small cell confines, and whose depth it can't give.", "HSE06": 1.78, "HISS": 1.84, "r²SCAN": 1.7}, {"member": "N", "note": "At mid-gap HSE06 has the charge +1 when bare, and 0 with the passivant. In HSE06's charge +2 and 0 the passivant isn't bonded to N283, as it is in the rest. A level between the two sorts moves the passivant, which may have a barrier.", "HSE06": 0.61, "HISS": 0.48, "r²SCAN": 0.8}, {"member": "O", "note": "At mid-gap HSE06 has the charge +2 when bare, and +1 with the passivant.", "HSE06": 2.16, "HISS": 2.23, "r²SCAN": 2.31}, {"member": "P", "note": "At mid-gap HSE06 has the charge +1 when bare, and 0 with the passivant. In HSE06's charge +2 and 0 the passivant isn't bonded to P283, as it is in the rest. A level between the two sorts moves the passivant, which may have a barrier.", "HSE06": 0.28, "HISS": 0.11, "r²SCAN": 0.47}, {"member": "S", "note": "At mid-gap HSE06 has the charge +2 when bare, and +1 with the passivant. In HSE06's charge +2 the passivant is beyond a covalent bond's length from every atom of the stack.", "HSE06": 0.73, "HISS": 0.59, "r²SCAN": 0.91}], "agreement": {"margin": 0.05, "all methods": {"on_each_member's_sign": {"agree": 5, "disagree": 0}, "on_each_pair's_order": {"agree": 10, "disagree": 0}}, "HISS against HSE06": {"on_each_member's_sign": {"agree": 5, "disagree": 0}, "on_each_pair's_order": {"agree": 10, "disagree": 0}, "mean_difference": -0.062, "mean_absolute_difference_as_percent_of_the_mean_size": 10.3, "mean_absolute_difference_in_changes_between_members_as_percent_of_their_mean_size": 13.8}, "r²SCAN against HSE06": {"on_each_member's_sign": {"agree": 5, "disagree": 0}, "on_each_pair's_order": {"agree": 10, "disagree": 0}, "mean_difference": 0.126, "mean_absolute_difference_as_percent_of_the_mean_size": 14.2, "mean_absolute_difference_in_changes_between_members_as_percent_of_their_mean_size": 11.8}}}, {"quantity": "the energy that passivation takes up, in eV, with atoms exchanged with their elements and the Fermi level at mid-gap in 4H-SiC", "methods_and_checks": ["Plane-wave PAW DFT, with waves that fade out about a cutoff of 510 eV and end at 561, the one k-point (¼, ¼, ¼) and 0.01 eV of Gaussian smearing. The meta-GGA r²SCAN and the screened hybrid HSE06 each relaxed all the atoms, at a fixed lattice. The learned potential PET-MAD proposed the forms. Each defect is in its lowest held charge, and a group such as OH is whole unless a note says otherwise. A layer's band edges are calculated apart, in the same functional on a k-mesh, and lined up by the potential at its inner atoms. They are the bulk material's, and lack a thin layer's confinement, though a monolayer's are those of the lone sheet. A crystal's have r²SCAN's shift from spin–orbit coupling, which nothing else has, and a glass's lie in the tails of its bands. Against 10 measured activation energies of H₂'s reaction with dangling bonds and of the H's loss, with zero-point terms, HSE06 was 0.35 eV off on average (16% of their size). That missed our marks, but beat predicting no change between like cases. The others' mean misses were: HISS 0.36 eV (17%), r²SCAN 0.39 eV (18%). At the Si and Ge of a channel, its barriers counted from H₂ in the gas were on average 0.33 eV too low (21%), and its energies to free an H atom 0.48 eV too high (18%). Some of the measured barriers count from H₂ dissolved in the oxide, which could move that first error by 0.1 eV (6%) either way. Those are all in Si, SiGe, SiC or SiO₂, and no other material's, passivant's or step's energy was checked. r²SCAN's anharmonic X–H stretches were on average 2.6% from 12 measured ones, some of them on free surfaces. That failed our check, as it did no better between like cases than predicting no change. Against 10 measured levels of dangling bonds at Si and SiC under SiO₂, HSE06 was 0.58 eV off on average (28% of the gap). That failed our check, as it did no better between like cases than predicting no change. On Si its +1/0 levels were on average 0.31 eV too low (28%), and its 0/−1 levels 0.13 eV too high (12%). On SiC those of a C adatom over a second-layer C, which may not be the measured centre, were 2.01 eV too high (62%). On the hollow site, which was tried afterwards, its +1/0 level was 0.43 eV too low (13%), and its 0/−1 level 0.92 eV too high (28%). Against 46 measured levels of main-group defects in bulk crystals, placed in the middle of such stacks' channels, HSE06 gave a value for 43, and was 0.13 eV off on average (7% of the gap). That missed our marks, but beat predicting no change between like cases. Against 24 measured levels of transition metals placed likewise, HSE06 was 0.18 eV off on average (13% of the gap). That passed our check. Against 9 measured levels in insulators, which are less surely assigned, HSE06 gave a value for 7, and was 0.54 eV off on average (8% of the insulator's calculated gap), mostly too low. That missed our marks, but beat predicting no change between like cases. Against 36 measured valence offsets at insulators, HSE06 was 0.73 eV off on average (36% of their size), mostly too low. That missed our marks, but beat predicting no change between like cases. HSE06's isotropic hyperfine couplings were a median of 22% from 9 measured ones. That missed our marks, but beat predicting no change between like cases. For SiO₂ on the polar faces of 4H-SiC, the HSE06 barrier for holes from 4H-SiC into amorphous SiO₂, at its (0001) face, is 0.64 eV (23%) under the median of 4 laboratories' measurements, which span 1.1 eV. For SiO₂ on the polar faces of 4H-SiC, the HSE06 barrier for electrons from the valence edge of 4H-SiC into amorphous SiO₂, at its (0001) face, is 0.72 eV (12%) under one laboratory's measurement."], "members": [{"member": "B", "note": "At mid-gap HSE06 has the charge −1 when bare, and 0 with the passivant. In HSE06's charge −2 the passivant isn't bonded to B283, as it is in the rest. A level between the two sorts moves the passivant, which may have a barrier. With the passivant: In HSE06's charge −1 the unpaired carrier is diffuse, with 64% of its spin near the defect and at most 11% on any atom, and the level 0/−1 lies near or past a band edge. So that may be a shallow state which this small cell confines, and whose depth it can't give.", "HSE06": 0.48, "HISS": 0.42, "r²SCAN": 0.63}, {"member": "N", "note": "At mid-gap HSE06 has the charge +1 when bare, and 0 with the passivant. In HSE06's charge +2 and 0 the passivant isn't bonded to N283, as it is in the rest. A level between the two sorts moves the passivant, which may have a barrier.", "HSE06": 1.65, "HISS": 1.78, "r²SCAN": 1.53}, {"member": "O", "note": "At mid-gap HSE06 has the charge +2 when bare, and +1 with the passivant.", "HSE06": 0.1, "HISS": 0.03, "r²SCAN": 0.03}, {"member": "P", "note": "At mid-gap HSE06 has the charge +1 when bare, and 0 with the passivant. In HSE06's charge +2 and 0 the passivant isn't bonded to P283, as it is in the rest. A level between the two sorts moves the passivant, which may have a barrier.", "HSE06": 1.98, "HISS": 2.15, "r²SCAN": 1.87}, {"member": "S", "note": "At mid-gap HSE06 has the charge +2 when bare, and +1 with the passivant. In HSE06's charge +2 the passivant is beyond a covalent bond's length from every atom of the stack.", "HSE06": 1.53, "HISS": 1.67, "r²SCAN": 1.42}], "agreement": {"margin": 0.05, "all methods": {"on_each_member's_sign": {"agree": 4, "disagree": 0, "too_close_to_tell": 1}, "on_each_pair's_order": {"agree": 10, "disagree": 0}}, "HISS against HSE06": {"on_each_member's_sign": {"agree": 4, "disagree": 0, "too_close_to_tell": 1}, "on_each_pair's_order": {"agree": 10, "disagree": 0}, "mean_difference": 0.062, "mean_absolute_difference_as_percent_of_the_mean_size": 9.9, "mean_absolute_difference_in_changes_between_members_as_percent_of_their_mean_size": 13.8}, "r²SCAN against HSE06": {"on_each_member's_sign": {"agree": 4, "disagree": 0, "too_close_to_tell": 1}, "on_each_pair's_order": {"agree": 10, "disagree": 0}, "mean_difference": -0.052, "mean_absolute_difference_as_percent_of_the_mean_size": 9.8, "mean_absolute_difference_in_changes_between_members_as_percent_of_their_mean_size": 11.8}}}, {"quantity": "the level 0/−1 with the passivant, in eV over the valence edge of 4H-SiC", "methods_and_checks": ["Plane-wave PAW DFT, with waves that fade out about a cutoff of 510 eV and end at 561, the one k-point (¼, ¼, ¼) and 0.01 eV of Gaussian smearing. The meta-GGA r²SCAN and the screened hybrid HSE06 each relaxed all the atoms, at a fixed lattice. The learned potential PET-MAD proposed the forms. Each defect is in its lowest held charge, and a group such as OH is whole unless a note says otherwise. A layer's band edges are calculated apart, in the same functional on a k-mesh, and lined up by the potential at its inner atoms. They are the bulk material's, and lack a thin layer's confinement, though a monolayer's are those of the lone sheet. A crystal's have r²SCAN's shift from spin–orbit coupling, which nothing else has, and a glass's lie in the tails of its bands. Against 10 measured activation energies of H₂'s reaction with dangling bonds and of the H's loss, with zero-point terms, HSE06 was 0.35 eV off on average (16% of their size). That missed our marks, but beat predicting no change between like cases. The others' mean misses were: HISS 0.36 eV (17%), r²SCAN 0.39 eV (18%). At the Si and Ge of a channel, its barriers counted from H₂ in the gas were on average 0.33 eV too low (21%), and its energies to free an H atom 0.48 eV too high (18%). Some of the measured barriers count from H₂ dissolved in the oxide, which could move that first error by 0.1 eV (6%) either way. Those are all in Si, SiGe, SiC or SiO₂, and no other material's, passivant's or step's energy was checked. r²SCAN's anharmonic X–H stretches were on average 2.6% from 12 measured ones, some of them on free surfaces. That failed our check, as it did no better between like cases than predicting no change. Against 10 measured levels of dangling bonds at Si and SiC under SiO₂, HSE06 was 0.58 eV off on average (28% of the gap). That failed our check, as it did no better between like cases than predicting no change. On Si its +1/0 levels were on average 0.31 eV too low (28%), and its 0/−1 levels 0.13 eV too high (12%). On SiC those of a C adatom over a second-layer C, which may not be the measured centre, were 2.01 eV too high (62%). On the hollow site, which was tried afterwards, its +1/0 level was 0.43 eV too low (13%), and its 0/−1 level 0.92 eV too high (28%). Against 46 measured levels of main-group defects in bulk crystals, placed in the middle of such stacks' channels, HSE06 gave a value for 43, and was 0.13 eV off on average (7% of the gap). That missed our marks, but beat predicting no change between like cases. Against 24 measured levels of transition metals placed likewise, HSE06 was 0.18 eV off on average (13% of the gap). That passed our check. Against 9 measured levels in insulators, which are less surely assigned, HSE06 gave a value for 7, and was 0.54 eV off on average (8% of the insulator's calculated gap), mostly too low. That missed our marks, but beat predicting no change between like cases. Against 36 measured valence offsets at insulators, HSE06 was 0.73 eV off on average (36% of their size), mostly too low. That missed our marks, but beat predicting no change between like cases. HSE06's isotropic hyperfine couplings were a median of 22% from 9 measured ones. That missed our marks, but beat predicting no change between like cases. For SiO₂ on the polar faces of 4H-SiC, the HSE06 barrier for holes from 4H-SiC into amorphous SiO₂, at its (0001) face, is 0.64 eV (23%) under the median of 4 laboratories' measurements, which span 1.1 eV. For SiO₂ on the polar faces of 4H-SiC, the HSE06 barrier for electrons from the valence edge of 4H-SiC into amorphous SiO₂, at its (0001) face, is 0.72 eV (12%) under one laboratory's measurement."], "members": [{"member": "B", "note": "In HSE06 these two charges are never the lowest together. In HSE06's charge −2 the passivant isn't bonded to B283, as it is in the rest. A level between the two sorts moves the passivant, which may have a barrier. With the passivant: In HSE06's charge −1 the unpaired carrier is diffuse, with 64% of its spin near the defect and at most 11% on any atom, and the level 0/−1 lies near or past a band edge. So that may be a shallow state which this small cell confines, and whose depth it can't give.", "HSE06": 3.42, "HISS": 3.93, "TASK": 3.32, "r²SCAN": 2.98}, {"member": "O", "HSE06": 2.93, "HISS": 3.32, "TASK": 2.48, "r²SCAN": 2.51}, {"member": "S", "note": "In HSE06's charge +2 the passivant is beyond a covalent bond's length from every atom of the stack.", "HSE06": 3.01, "HISS": 3.46, "TASK": 2.7, "r²SCAN": 2.61}], "agreement": {"margin": 0.05, "HISS against HSE06": {"on_each_member's_sign": {"agree": 3, "disagree": 0}, "on_each_pair's_order": {"agree": 3, "disagree": 0}, "mean_difference": 0.45, "mean_absolute_difference_as_percent_of_the_mean_size": 14.4, "mean_absolute_difference_in_changes_between_members_as_percent_of_their_mean_size": 24.5}, "TASK against HSE06": {"on_each_member's_sign": {"agree": 3, "disagree": 0}, "on_each_pair's_order": {"agree": 3, "disagree": 0}, "mean_difference": -0.287, "mean_absolute_difference_as_percent_of_the_mean_size": 9.2, "mean_absolute_difference_in_changes_between_members_as_percent_of_their_mean_size": 71.4}, "r²SCAN against HSE06": {"on_each_member's_sign": {"agree": 3, "disagree": 0}, "on_each_pair's_order": {"agree": 3, "disagree": 0}, "mean_difference": -0.42, "mean_absolute_difference_as_percent_of_the_mean_size": 13.5, "mean_absolute_difference_in_changes_between_members_as_percent_of_their_mean_size": 8.2}}}, {"quantity": "the level +2/+1 with the passivant, in eV over the valence edge of 4H-SiC", "methods_and_checks": ["Plane-wave PAW DFT, with waves that fade out about a cutoff of 510 eV and end at 561, the one k-point (¼, ¼, ¼) and 0.01 eV of Gaussian smearing. The meta-GGA r²SCAN and the screened hybrid HSE06 each relaxed all the atoms, at a fixed lattice. The learned potential PET-MAD proposed the forms. Each defect is in its lowest held charge, and a group such as OH is whole unless a note says otherwise. A layer's band edges are calculated apart, in the same functional on a k-mesh, and lined up by the potential at its inner atoms. They are the bulk material's, and lack a thin layer's confinement, though a monolayer's are those of the lone sheet. A crystal's have r²SCAN's shift from spin–orbit coupling, which nothing else has, and a glass's lie in the tails of its bands. Against 10 measured activation energies of H₂'s reaction with dangling bonds and of the H's loss, with zero-point terms, HSE06 was 0.35 eV off on average (16% of their size). That missed our marks, but beat predicting no change between like cases. The others' mean misses were: HISS 0.36 eV (17%), r²SCAN 0.39 eV (18%). At the Si and Ge of a channel, its barriers counted from H₂ in the gas were on average 0.33 eV too low (21%), and its energies to free an H atom 0.48 eV too high (18%). Some of the measured barriers count from H₂ dissolved in the oxide, which could move that first error by 0.1 eV (6%) either way. Those are all in Si, SiGe, SiC or SiO₂, and no other material's, passivant's or step's energy was checked. r²SCAN's anharmonic X–H stretches were on average 2.6% from 12 measured ones, some of them on free surfaces. That failed our check, as it did no better between like cases than predicting no change. Against 10 measured levels of dangling bonds at Si and SiC under SiO₂, HSE06 was 0.58 eV off on average (28% of the gap). That failed our check, as it did no better between like cases than predicting no change. On Si its +1/0 levels were on average 0.31 eV too low (28%), and its 0/−1 levels 0.13 eV too high (12%). On SiC those of a C adatom over a second-layer C, which may not be the measured centre, were 2.01 eV too high (62%). On the hollow site, which was tried afterwards, its +1/0 level was 0.43 eV too low (13%), and its 0/−1 level 0.92 eV too high (28%). Against 46 measured levels of main-group defects in bulk crystals, placed in the middle of such stacks' channels, HSE06 gave a value for 43, and was 0.13 eV off on average (7% of the gap). That missed our marks, but beat predicting no change between like cases. Against 24 measured levels of transition metals placed likewise, HSE06 was 0.18 eV off on average (13% of the gap). That passed our check. Against 9 measured levels in insulators, which are less surely assigned, HSE06 gave a value for 7, and was 0.54 eV off on average (8% of the insulator's calculated gap), mostly too low. That missed our marks, but beat predicting no change between like cases. Against 36 measured valence offsets at insulators, HSE06 was 0.73 eV off on average (36% of their size), mostly too low. That missed our marks, but beat predicting no change between like cases. HSE06's isotropic hyperfine couplings were a median of 22% from 9 measured ones. That missed our marks, but beat predicting no change between like cases. For SiO₂ on the polar faces of 4H-SiC, the HSE06 barrier for holes from 4H-SiC into amorphous SiO₂, at its (0001) face, is 0.64 eV (23%) under the median of 4 laboratories' measurements, which span 1.1 eV. For SiO₂ on the polar faces of 4H-SiC, the HSE06 barrier for electrons from the valence edge of 4H-SiC into amorphous SiO₂, at its (0001) face, is 0.72 eV (12%) under one laboratory's measurement."], "members": [{"member": "N", "note": "In HSE06 these two charges are never the lowest together. In HSE06's charge +2 and 0 the passivant isn't bonded to N283, as it is in the rest. A level between the two sorts moves the passivant, which may have a barrier.", "HSE06": 1.69, "HISS": 2.02, "TASK": 1.4, "r²SCAN": 1.26}, {"member": "O", "note": "In HSE06 these two charges are never the lowest together.", "HSE06": -1.04, "HISS": -0.93, "TASK": -1.35, "r²SCAN": -1.32}, {"member": "P", "note": "In HSE06 these two charges are never the lowest together. In HSE06's charge +2 and 0 the passivant isn't bonded to P283, as it is in the rest. A level between the two sorts moves the passivant, which may have a barrier.", "HSE06": 1.86, "HISS": 2.27, "TASK": 1.72, "r²SCAN": 1.48}, {"member": "S", "note": "In HSE06 these two charges are never the lowest together. In HSE06's charge +2 the passivant is beyond a covalent bond's length from every atom of the stack.", "HSE06": 0.22, "HISS": 0.46, "TASK": -0.22, "r²SCAN": -0.12}], "agreement": {"margin": 0.05, "HISS against HSE06": {"on_each_member's_sign": {"agree": 4, "disagree": 0}, "on_each_pair's_order": {"agree": 6, "disagree": 0}, "mean_difference": 0.273, "mean_absolute_difference_as_percent_of_the_mean_size": 22.7, "mean_absolute_difference_in_changes_between_members_as_percent_of_their_mean_size": 9.7}, "TASK against HSE06": {"on_each_member's_sign": {"agree": 3, "disagree": 1}, "on_each_pair's_order": {"agree": 6, "disagree": 0}, "mean_difference": -0.295, "mean_absolute_difference_as_percent_of_the_mean_size": 24.5, "mean_absolute_difference_in_changes_between_members_as_percent_of_their_mean_size": 9.0}, "r²SCAN against HSE06": {"on_each_member's_sign": {"agree": 3, "disagree": 1}, "on_each_pair's_order": {"agree": 6, "disagree": 0}, "mean_difference": -0.358, "mean_absolute_difference_as_percent_of_the_mean_size": 29.7, "mean_absolute_difference_in_changes_between_members_as_percent_of_their_mean_size": 4.8}}}, {"quantity": "the level +2/0 with the passivant, in eV over the valence edge of 4H-SiC", "methods_and_checks": ["Plane-wave PAW DFT, with waves that fade out about a cutoff of 510 eV and end at 561, the one k-point (¼, ¼, ¼) and 0.01 eV of Gaussian smearing. The meta-GGA r²SCAN and the screened hybrid HSE06 each relaxed all the atoms, at a fixed lattice. The learned potential PET-MAD proposed the forms. Each defect is in its lowest held charge, and a group such as OH is whole unless a note says otherwise. A layer's band edges are calculated apart, in the same functional on a k-mesh, and lined up by the potential at its inner atoms. They are the bulk material's, and lack a thin layer's confinement, though a monolayer's are those of the lone sheet. A crystal's have r²SCAN's shift from spin–orbit coupling, which nothing else has, and a glass's lie in the tails of its bands. Against 10 measured activation energies of H₂'s reaction with dangling bonds and of the H's loss, with zero-point terms, HSE06 was 0.35 eV off on average (16% of their size). That missed our marks, but beat predicting no change between like cases. The others' mean misses were: HISS 0.36 eV (17%), r²SCAN 0.39 eV (18%). At the Si and Ge of a channel, its barriers counted from H₂ in the gas were on average 0.33 eV too low (21%), and its energies to free an H atom 0.48 eV too high (18%). Some of the measured barriers count from H₂ dissolved in the oxide, which could move that first error by 0.1 eV (6%) either way. Those are all in Si, SiGe, SiC or SiO₂, and no other material's, passivant's or step's energy was checked. r²SCAN's anharmonic X–H stretches were on average 2.6% from 12 measured ones, some of them on free surfaces. That failed our check, as it did no better between like cases than predicting no change. Against 10 measured levels of dangling bonds at Si and SiC under SiO₂, HSE06 was 0.58 eV off on average (28% of the gap). That failed our check, as it did no better between like cases than predicting no change. On Si its +1/0 levels were on average 0.31 eV too low (28%), and its 0/−1 levels 0.13 eV too high (12%). On SiC those of a C adatom over a second-layer C, which may not be the measured centre, were 2.01 eV too high (62%). On the hollow site, which was tried afterwards, its +1/0 level was 0.43 eV too low (13%), and its 0/−1 level 0.92 eV too high (28%). Against 46 measured levels of main-group defects in bulk crystals, placed in the middle of such stacks' channels, HSE06 gave a value for 43, and was 0.13 eV off on average (7% of the gap). That missed our marks, but beat predicting no change between like cases. Against 24 measured levels of transition metals placed likewise, HSE06 was 0.18 eV off on average (13% of the gap). That passed our check. Against 9 measured levels in insulators, which are less surely assigned, HSE06 gave a value for 7, and was 0.54 eV off on average (8% of the insulator's calculated gap), mostly too low. That missed our marks, but beat predicting no change between like cases. Against 36 measured valence offsets at insulators, HSE06 was 0.73 eV off on average (36% of their size), mostly too low. That missed our marks, but beat predicting no change between like cases. HSE06's isotropic hyperfine couplings were a median of 22% from 9 measured ones. That missed our marks, but beat predicting no change between like cases. For SiO₂ on the polar faces of 4H-SiC, the HSE06 barrier for holes from 4H-SiC into amorphous SiO₂, at its (0001) face, is 0.64 eV (23%) under the median of 4 laboratories' measurements, which span 1.1 eV. For SiO₂ on the polar faces of 4H-SiC, the HSE06 barrier for electrons from the valence edge of 4H-SiC into amorphous SiO₂, at its (0001) face, is 0.72 eV (12%) under one laboratory's measurement."], "members": [{"member": "N", "note": "In HSE06's charge +2 and 0 the passivant isn't bonded to N283, as it is in the rest. A level between the two sorts moves the passivant, which may have a barrier.", "HSE06": 1.14, "HISS": 1.45, "TASK": 0.82, "r²SCAN": 0.77}, {"member": "P", "note": "In HSE06's charge +2 and 0 the passivant isn't bonded to P283, as it is in the rest. A level between the two sorts moves the passivant, which may have a barrier.", "HSE06": 1.35, "HISS": 1.69, "TASK": 1.06, "r²SCAN": 0.97}], "agreement": {"margin": 0.05, "HISS against HSE06": {"on_each_member's_sign": {"agree": 2, "disagree": 0}, "on_each_pair's_order": {"agree": 1, "disagree": 0}, "mean_difference": 0.325, "mean_absolute_difference_as_percent_of_the_mean_size": 26.1, "mean_absolute_difference_in_changes_between_members_as_percent_of_their_mean_size": 14.3}, "TASK against HSE06": {"on_each_member's_sign": {"agree": 2, "disagree": 0}, "on_each_pair's_order": {"agree": 1, "disagree": 0}, "mean_difference": -0.305, "mean_absolute_difference_as_percent_of_the_mean_size": 24.5, "mean_absolute_difference_in_changes_between_members_as_percent_of_their_mean_size": 14.3}, "r²SCAN against HSE06": {"on_each_member's_sign": {"agree": 2, "disagree": 0}, "on_each_pair's_order": {"agree": 1, "disagree": 0}, "mean_difference": -0.375, "mean_absolute_difference_as_percent_of_the_mean_size": 30.1, "mean_absolute_difference_in_changes_between_members_as_percent_of_their_mean_size": 4.8}}}, {"quantity": "the level +1/0 with the passivant, in eV over the valence edge of 4H-SiC", "methods_and_checks": ["Plane-wave PAW DFT, with waves that fade out about a cutoff of 510 eV and end at 561, the one k-point (¼, ¼, ¼) and 0.01 eV of Gaussian smearing. The meta-GGA r²SCAN and the screened hybrid HSE06 each relaxed all the atoms, at a fixed lattice. The learned potential PET-MAD proposed the forms. Each defect is in its lowest held charge, and a group such as OH is whole unless a note says otherwise. A layer's band edges are calculated apart, in the same functional on a k-mesh, and lined up by the potential at its inner atoms. They are the bulk material's, and lack a thin layer's confinement, though a monolayer's are those of the lone sheet. A crystal's have r²SCAN's shift from spin–orbit coupling, which nothing else has, and a glass's lie in the tails of its bands. Against 10 measured activation energies of H₂'s reaction with dangling bonds and of the H's loss, with zero-point terms, HSE06 was 0.35 eV off on average (16% of their size). That missed our marks, but beat predicting no change between like cases. The others' mean misses were: HISS 0.36 eV (17%), r²SCAN 0.39 eV (18%). At the Si and Ge of a channel, its barriers counted from H₂ in the gas were on average 0.33 eV too low (21%), and its energies to free an H atom 0.48 eV too high (18%). Some of the measured barriers count from H₂ dissolved in the oxide, which could move that first error by 0.1 eV (6%) either way. Those are all in Si, SiGe, SiC or SiO₂, and no other material's, passivant's or step's energy was checked. r²SCAN's anharmonic X–H stretches were on average 2.6% from 12 measured ones, some of them on free surfaces. That failed our check, as it did no better between like cases than predicting no change. Against 10 measured levels of dangling bonds at Si and SiC under SiO₂, HSE06 was 0.58 eV off on average (28% of the gap). That failed our check, as it did no better between like cases than predicting no change. On Si its +1/0 levels were on average 0.31 eV too low (28%), and its 0/−1 levels 0.13 eV too high (12%). On SiC those of a C adatom over a second-layer C, which may not be the measured centre, were 2.01 eV too high (62%). On the hollow site, which was tried afterwards, its +1/0 level was 0.43 eV too low (13%), and its 0/−1 level 0.92 eV too high (28%). Against 46 measured levels of main-group defects in bulk crystals, placed in the middle of such stacks' channels, HSE06 gave a value for 43, and was 0.13 eV off on average (7% of the gap). That missed our marks, but beat predicting no change between like cases. Against 24 measured levels of transition metals placed likewise, HSE06 was 0.18 eV off on average (13% of the gap). That passed our check. Against 9 measured levels in insulators, which are less surely assigned, HSE06 gave a value for 7, and was 0.54 eV off on average (8% of the insulator's calculated gap), mostly too low. That missed our marks, but beat predicting no change between like cases. Against 36 measured valence offsets at insulators, HSE06 was 0.73 eV off on average (36% of their size), mostly too low. That missed our marks, but beat predicting no change between like cases. HSE06's isotropic hyperfine couplings were a median of 22% from 9 measured ones. That missed our marks, but beat predicting no change between like cases. For SiO₂ on the polar faces of 4H-SiC, the HSE06 barrier for holes from 4H-SiC into amorphous SiO₂, at its (0001) face, is 0.64 eV (23%) under the median of 4 laboratories' measurements, which span 1.1 eV. For SiO₂ on the polar faces of 4H-SiC, the HSE06 barrier for electrons from the valence edge of 4H-SiC into amorphous SiO₂, at its (0001) face, is 0.72 eV (12%) under one laboratory's measurement."], "members": [{"member": "N", "note": "In HSE06 these two charges are never the lowest together. In HSE06's charge +2 and 0 the passivant isn't bonded to N283, as it is in the rest. A level between the two sorts moves the passivant, which may have a barrier.", "HSE06": 0.59, "HISS": 0.88, "TASK": 0.25, "r²SCAN": 0.28}, {"member": "O", "HSE06": 2.81, "HISS": 3.24, "TASK": 2.65, "r²SCAN": 2.33}, {"member": "P", "note": "In HSE06 these two charges are never the lowest together. In HSE06's charge +2 and 0 the passivant isn't bonded to P283, as it is in the rest. A level between the two sorts moves the passivant, which may have a barrier.", "HSE06": 0.83, "HISS": 1.1, "TASK": 0.4, "r²SCAN": 0.46}, {"member": "S", "note": "In HSE06's charge +2 the passivant is beyond a covalent bond's length from every atom of the stack.", "HSE06": 2.78, "HISS": 3.19, "TASK": 2.56, "r²SCAN": 2.29}], "agreement": {"margin": 0.05, "HISS against HSE06": {"on_each_member's_sign": {"agree": 4, "disagree": 0}, "on_each_pair's_order": {"agree": 5, "disagree": 0, "too_close_to_tell": 1}, "mean_difference": 0.35, "mean_absolute_difference_as_percent_of_the_mean_size": 20.0, "mean_absolute_difference_in_changes_between_members_as_percent_of_their_mean_size": 7.0}, "TASK against HSE06": {"on_each_member's_sign": {"agree": 4, "disagree": 0}, "on_each_pair's_order": {"agree": 5, "disagree": 0, "too_close_to_tell": 1}, "mean_difference": -0.287, "mean_absolute_difference_as_percent_of_the_mean_size": 16.4, "mean_absolute_difference_in_changes_between_members_as_percent_of_their_mean_size": 10.8}, "r²SCAN against HSE06": {"on_each_member's_sign": {"agree": 4, "disagree": 0}, "on_each_pair's_order": {"agree": 5, "disagree": 0, "too_close_to_tell": 1}, "mean_difference": -0.412, "mean_absolute_difference_as_percent_of_the_mean_size": 23.5, "mean_absolute_difference_in_changes_between_members_as_percent_of_their_mean_size": 7.5}}}, {"quantity": "the level +3/+2 with the passivant, in eV over the valence edge of 4H-SiC", "methods_and_checks": ["Plane-wave PAW DFT, with waves that fade out about a cutoff of 510 eV and end at 561, the one k-point (¼, ¼, ¼) and 0.01 eV of Gaussian smearing. The meta-GGA r²SCAN and the screened hybrid HSE06 each relaxed all the atoms, at a fixed lattice. The learned potential PET-MAD proposed the forms. Each defect is in its lowest held charge, and a group such as OH is whole unless a note says otherwise. A layer's band edges are calculated apart, in the same functional on a k-mesh, and lined up by the potential at its inner atoms. They are the bulk material's, and lack a thin layer's confinement, though a monolayer's are those of the lone sheet. A crystal's have r²SCAN's shift from spin–orbit coupling, which nothing else has, and a glass's lie in the tails of its bands. Against 10 measured activation energies of H₂'s reaction with dangling bonds and of the H's loss, with zero-point terms, HSE06 was 0.35 eV off on average (16% of their size). That missed our marks, but beat predicting no change between like cases. The others' mean misses were: HISS 0.36 eV (17%), r²SCAN 0.39 eV (18%). At the Si and Ge of a channel, its barriers counted from H₂ in the gas were on average 0.33 eV too low (21%), and its energies to free an H atom 0.48 eV too high (18%). Some of the measured barriers count from H₂ dissolved in the oxide, which could move that first error by 0.1 eV (6%) either way. Those are all in Si, SiGe, SiC or SiO₂, and no other material's, passivant's or step's energy was checked. r²SCAN's anharmonic X–H stretches were on average 2.6% from 12 measured ones, some of them on free surfaces. That failed our check, as it did no better between like cases than predicting no change. Against 10 measured levels of dangling bonds at Si and SiC under SiO₂, HSE06 was 0.58 eV off on average (28% of the gap). That failed our check, as it did no better between like cases than predicting no change. On Si its +1/0 levels were on average 0.31 eV too low (28%), and its 0/−1 levels 0.13 eV too high (12%). On SiC those of a C adatom over a second-layer C, which may not be the measured centre, were 2.01 eV too high (62%). On the hollow site, which was tried afterwards, its +1/0 level was 0.43 eV too low (13%), and its 0/−1 level 0.92 eV too high (28%). Against 46 measured levels of main-group defects in bulk crystals, placed in the middle of such stacks' channels, HSE06 gave a value for 43, and was 0.13 eV off on average (7% of the gap). That missed our marks, but beat predicting no change between like cases. Against 24 measured levels of transition metals placed likewise, HSE06 was 0.18 eV off on average (13% of the gap). That passed our check. Against 9 measured levels in insulators, which are less surely assigned, HSE06 gave a value for 7, and was 0.54 eV off on average (8% of the insulator's calculated gap), mostly too low. That missed our marks, but beat predicting no change between like cases. Against 36 measured valence offsets at insulators, HSE06 was 0.73 eV off on average (36% of their size), mostly too low. That missed our marks, but beat predicting no change between like cases. HSE06's isotropic hyperfine couplings were a median of 22% from 9 measured ones. That missed our marks, but beat predicting no change between like cases. For SiO₂ on the polar faces of 4H-SiC, the HSE06 barrier for holes from 4H-SiC into amorphous SiO₂, at its (0001) face, is 0.64 eV (23%) under the median of 4 laboratories' measurements, which span 1.1 eV. For SiO₂ on the polar faces of 4H-SiC, the HSE06 barrier for electrons from the valence edge of 4H-SiC into amorphous SiO₂, at its (0001) face, is 0.72 eV (12%) under one laboratory's measurement."], "members": [{"member": "O", "note": "In HSE06 these two charges are never the lowest together.", "HSE06": 1.37, "HISS": 1.67, "TASK": 1.14, "r²SCAN": 0.95}, {"member": "S", "note": "In HSE06 these two charges are never the lowest together. In HSE06's charge +2 the passivant is beyond a covalent bond's length from every atom of the stack.", "HSE06": 1.61, "HISS": 2.0, "TASK": 1.48, "r²SCAN": 1.23}], "agreement": {"margin": 0.05, "HISS against HSE06": {"on_each_member's_sign": {"agree": 2, "disagree": 0}, "on_each_pair's_order": {"agree": 1, "disagree": 0}, "mean_difference": 0.345, "mean_absolute_difference_as_percent_of_the_mean_size": 23.2, "mean_absolute_difference_in_changes_between_members_as_percent_of_their_mean_size": 37.5}, "TASK against HSE06": {"on_each_member's_sign": {"agree": 2, "disagree": 0}, "on_each_pair's_order": {"agree": 1, "disagree": 0}, "mean_difference": -0.18, "mean_absolute_difference_as_percent_of_the_mean_size": 12.1, "mean_absolute_difference_in_changes_between_members_as_percent_of_their_mean_size": 41.7}, "r²SCAN against HSE06": {"on_each_member's_sign": {"agree": 2, "disagree": 0}, "on_each_pair's_order": {"agree": 1, "disagree": 0}, "mean_difference": -0.4, "mean_absolute_difference_as_percent_of_the_mean_size": 26.8, "mean_absolute_difference_in_changes_between_members_as_percent_of_their_mean_size": 16.7}}}, {"quantity": "the level +3/+1 with the passivant, in eV over the valence edge of 4H-SiC", "methods_and_checks": ["Plane-wave PAW DFT, with waves that fade out about a cutoff of 510 eV and end at 561, the one k-point (¼, ¼, ¼) and 0.01 eV of Gaussian smearing. The meta-GGA r²SCAN and the screened hybrid HSE06 each relaxed all the atoms, at a fixed lattice. The learned potential PET-MAD proposed the forms. Each defect is in its lowest held charge, and a group such as OH is whole unless a note says otherwise. A layer's band edges are calculated apart, in the same functional on a k-mesh, and lined up by the potential at its inner atoms. They are the bulk material's, and lack a thin layer's confinement, though a monolayer's are those of the lone sheet. A crystal's have r²SCAN's shift from spin–orbit coupling, which nothing else has, and a glass's lie in the tails of its bands. Against 10 measured activation energies of H₂'s reaction with dangling bonds and of the H's loss, with zero-point terms, HSE06 was 0.35 eV off on average (16% of their size). That missed our marks, but beat predicting no change between like cases. The others' mean misses were: HISS 0.36 eV (17%), r²SCAN 0.39 eV (18%). At the Si and Ge of a channel, its barriers counted from H₂ in the gas were on average 0.33 eV too low (21%), and its energies to free an H atom 0.48 eV too high (18%). Some of the measured barriers count from H₂ dissolved in the oxide, which could move that first error by 0.1 eV (6%) either way. Those are all in Si, SiGe, SiC or SiO₂, and no other material's, passivant's or step's energy was checked. r²SCAN's anharmonic X–H stretches were on average 2.6% from 12 measured ones, some of them on free surfaces. That failed our check, as it did no better between like cases than predicting no change. Against 10 measured levels of dangling bonds at Si and SiC under SiO₂, HSE06 was 0.58 eV off on average (28% of the gap). That failed our check, as it did no better between like cases than predicting no change. On Si its +1/0 levels were on average 0.31 eV too low (28%), and its 0/−1 levels 0.13 eV too high (12%). On SiC those of a C adatom over a second-layer C, which may not be the measured centre, were 2.01 eV too high (62%). On the hollow site, which was tried afterwards, its +1/0 level was 0.43 eV too low (13%), and its 0/−1 level 0.92 eV too high (28%). Against 46 measured levels of main-group defects in bulk crystals, placed in the middle of such stacks' channels, HSE06 gave a value for 43, and was 0.13 eV off on average (7% of the gap). That missed our marks, but beat predicting no change between like cases. Against 24 measured levels of transition metals placed likewise, HSE06 was 0.18 eV off on average (13% of the gap). That passed our check. Against 9 measured levels in insulators, which are less surely assigned, HSE06 gave a value for 7, and was 0.54 eV off on average (8% of the insulator's calculated gap), mostly too low. That missed our marks, but beat predicting no change between like cases. Against 36 measured valence offsets at insulators, HSE06 was 0.73 eV off on average (36% of their size), mostly too low. That missed our marks, but beat predicting no change between like cases. HSE06's isotropic hyperfine couplings were a median of 22% from 9 measured ones. That missed our marks, but beat predicting no change between like cases. For SiO₂ on the polar faces of 4H-SiC, the HSE06 barrier for holes from 4H-SiC into amorphous SiO₂, at its (0001) face, is 0.64 eV (23%) under the median of 4 laboratories' measurements, which span 1.1 eV. For SiO₂ on the polar faces of 4H-SiC, the HSE06 barrier for electrons from the valence edge of 4H-SiC into amorphous SiO₂, at its (0001) face, is 0.72 eV (12%) under one laboratory's measurement."], "members": [{"member": "O", "HSE06": 0.16, "HISS": 0.37, "TASK": -0.1, "r²SCAN": -0.19}, {"member": "S", "note": "In HSE06's charge +2 the passivant is beyond a covalent bond's length from every atom of the stack.", "HSE06": 0.92, "HISS": 1.23, "TASK": 0.63, "r²SCAN": 0.56}], "agreement": {"margin": 0.05, "HISS against HSE06": {"on_each_member's_sign": {"agree": 2, "disagree": 0}, "on_each_pair's_order": {"agree": 1, "disagree": 0}, "mean_difference": 0.26, "mean_absolute_difference_as_percent_of_the_mean_size": 48.1, "mean_absolute_difference_in_changes_between_members_as_percent_of_their_mean_size": 13.2}, "TASK against HSE06": {"on_each_member's_sign": {"agree": 1, "disagree": 1}, "on_each_pair's_order": {"agree": 1, "disagree": 0}, "mean_difference": -0.275, "mean_absolute_difference_as_percent_of_the_mean_size": 50.9, "mean_absolute_difference_in_changes_between_members_as_percent_of_their_mean_size": 3.9}, "r²SCAN against HSE06": {"on_each_member's_sign": {"agree": 1, "disagree": 1}, "on_each_pair's_order": {"agree": 1, "disagree": 0}, "mean_difference": -0.355, "mean_absolute_difference_as_percent_of_the_mean_size": 65.7, "mean_absolute_difference_in_changes_between_members_as_percent_of_their_mean_size": 1.3}}}]}